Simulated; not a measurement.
{"formula": "BAs", "space_group": "F-43m", "property": "point defect", "of": {"defect": "Ge on As's site"}, "method": {"name": "DD-RSH-CAM supercell at one k-point, with the atoms relaxed from where r²SCAN left them after a search in PBEsol, and corrected for its size, with r²SCAN's changes of energy in a larger supercell of 128 atoms", "program": "VASP 6.6.1, with our DFT code for the band gap and the permittivities, and pydefect 0.10.1 for the correction", "known_error": "Four deep acceptors' levels were 0.4 to 1.2 eV deeper than measured; those tests had no larger supercell and no relaxation in the hybrid."}, "notes": ["Charges from +1 to −1 were calculated, in a supercell of 54 atoms whose images lie 10.1 Å apart. There, at one mean-value k-point, away from Γ, VASP relaxed six defect structures with PBEsol, and then, with r²SCAN, the best at each charge that the defect held. A relaxation stops, often at its first step in the second functional, once it is predicted to gain under 4 meV more in the first or 8 meV in the second, and that gain is counted. One that runs out of steps may have up to 50 meV left. The size correction (after Kumagai and Oba) uses a static permittivity of 9.4.", "The remaining notes are on the crystal's structure and ground state.", "The gap in r²SCAN is typically 20 to 30% too narrow, by our tests."], "caution": "Some of these results are doubtful; see the notes after them.", "values": {}, "structure": {"cell": {"a": 4.784}, "sites": [["B", "4a", 0, 0, 0], ["As", "4c", 0.25, 0.25, 0.25]], "relaxed_in": "r²SCAN", "starting_structure": "a measured one from the Crystallography Open Database"}, "ground_state": {"method": "r²SCAN", "program": "our DFT code", "energy_above_hull_meV_per_atom": 19, "magnetic_order": "none"}, "notes_on_the_results": {"notes": ["VASP then relaxed the perfect cell and three of the defect's structures in DD-RSH-CAM, on the same lattice. The perfect cell's atoms hardly moved. The valence-band top is the perfect cell's highest level, moved by r²SCAN's step from its k-point to the true top, and the gap of 1.8 eV is DD-RSH-CAM's by our DFT code. DD-RSH-CAM's share of exact exchange falls from 100% at short range to 11% at long range, which is the inverse of the crystal's electronic permittivity, and is half way between at 0.4 Å.", "With r²SCAN, VASP also relaxed the states that are stable or nearly so in a larger supercell, of 128 atoms whose images lie 13.5 Å apart, and corrected them likewise. That changed their energies by −0.08 eV at +1 and 0.00 eV at −1. DD-RSH-CAM wasn't run in that cell, and its energies at those charges are given the same changes.", "Its levels in DD-RSH-CAM aren't settled, since at a charge of +1 and 0 a carrier has a wide orbital, which in so small a cell gains up to 0.2 eV too much by exchange with itself.", "Counting from the valence-band top, the study from r²SCAN's energies, in HSE06's gap of 1.8 eV, has (0/−1) shallow, about 0.074 eV from the valence-band top by a hydrogen-like model.", "These further numbers aren't settled. By DD-RSH-CAM's own states, at +1, 0 and −1, (+1/0) lies 0.17 eV above the valence-band top, and (0/−1) lies 0.35 eV above the valence-band top. The energy of so spread a hole depends on the cell. At its one k-point, the perfect crystal's highest filled level lies 0.31 eV below the valence-band top, and the hole gains up to 0.22 eV by exchange with itself."]}, "run_times": {"this_property": ["Our DFT code, r²SCAN DFPT permittivity and Born charges with their ground state (2 atoms, 7×7×7 k-mesh, 7×7×7 k-mesh for the density and further k-points of its own for the field's response): 8 s on 4 vCPUs (Intel Xeon Platinum 8488C).", "Our DFT code, RPA@r²SCAN dielectric matrix at one q-point with its ground state (2 atoms, 16 k-points, 246 empty bands, 150 eV screening cutoff): 2 s on 4 vCPUs (AMD EPYC).", "Our DFT code, DD-RSH-CAM single point (2 atoms, 8×8×8 k-mesh): 5 s on 16 vCPUs (AMD EPYC).", "Our DFT code, DD-RSH-CAM's screened stand-in single point with band energies (2 atoms, 8×8×8 k-mesh, bands at 2 k-points): 12 s on 16 vCPUs (AMD EPYC).", "Our DFT code, r²SCAN single point (2 atoms, 7×7×7 k-mesh): 3 s on 4 vCPUs (AMD EPYC).", "Our DFT code, HSE06 single point with band energies (2 atoms, 8×8×8 k-mesh, bands at 2 k-points): 8 s on 16 vCPUs (AMD EPYC).", "Our DFT code, r²SCAN single point with band energies (2 atoms, 9×9×9 k-mesh, bands at 4 k-points): 4 s on 4 vCPUs (AMD EPYC).", "Our DFT code, r²SCAN DFPT Γ-point phonons, permittivity and Born charges with their ground state (2 atoms, 7×7×7 k-mesh, 7×7×7 k-mesh for the density and further k-points of its own for the field's response): 9 s on 4 vCPUs (AMD EPYC).", "pydefect, finite-size charge corrections, 10 runs: 2 to 3 s each on 4 vCPUs (Intel Xeon), summing to 21 s.", "Its runs, timed or not, include those on the perfect crystal, and the semilocal search for the defect's structures."]}}